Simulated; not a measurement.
{"formula": "Na2S2O5", "space_group": "P2_1/c", "property": "refractive index and optical absorption", "method": {"name": "r²SCAN by independent particles, moved to HSE06's gap, without excitons, local fields, phonons or spin–orbit coupling", "program": "dft", "known_error": "In our tests on 54 crystals with direct gaps over 1.2 eV, it missed the refractive index measured below the gap by 3% on average, while Abbe numbers were about a quarter too high, and absorption near the edge was often only half the measured."}, "notes": ["Local fields, which are strong in a molecule or a molecular ion, would lower the index most along its bonds, and can halve the birefringence.", "The remaining notes are on the crystal's structure and ground state.", "The gap in r²SCAN is typically 20 to 30% too narrow, by our tests."], "caution": "Some of these results are doubtful; see the notes after them.", "structure": {"cell": {"a": 9.131, "b": 5.44, "c": 22.741, "beta": 108.5}, "sites": [["Na", "4e", 0.0784, 0.2183, 0.0687], ["Na", "4e", 0.1566, 0.2317, 0.7331], ["Na", "4e", 0.3428, 0.8239, 0.0159], ["Na", "4e", 0.4163, 0.7363, 0.6855], ["S", "4e", 0.025, 0.7256, 0.1505], ["S", "4e", 0.1797, 0.1957, 0.4378], ["S", "4e", 0.3248, 0.738, 0.8111], ["S", "4e", 0.4664, 0.2228, 0.6022], ["O", "4e", 0.0206, 0.1358, 0.2968], ["O", "4e", 0.0651, 0.5118, 0.6551], ["O", "4e", 0.1328, 0.1079, 0.9749], ["O", "4e", 0.1483, 0.5698, 0.141], ["O", "4e", 0.1491, 0.553, 0.9592], ["O", "4e", 0.3484, 0.1166, 0.1143], ["O", "4e", 0.3578, 0.5213, 0.2857], ["O", "4e", 0.3646, 0.5313, 0.775], ["O", "4e", 0.4207, 0.5371, 0.0947], ["O", "4e", 0.4875, 0.6816, 0.4499]], "relaxed_in": "r²SCAN", "starting_structure": "a measured one from the Crystallography Open Database"}, "values": {"refractive_index_at_long_wavelengths": 1.64, "electronic_permittivity": 2.7, "refractive_index_at_589_nm": 1.67, "refractive_index_at_589_nm_by_polarisation": {"at 22° from a": 1.57, "along b": 1.66, "at 41° from c": 1.78}, "birefringence_at_long_wavelengths": 0.178, "birefringence_at_589_nm": 0.216, "abbe_number": 30, "onset_of_direct_absorption_at_1_per_μm_eV": 4.9, "onset_above_band_gap_eV": 0.01, "onset_of_direct_absorption_at_10_per_μm_eV": 5.0, "direct_absorption_at_589_nm_per_μm": 0, "efficiency_of_an_ideal_solar_cell_0.5_μm_thick_by_direct_absorption_percent": 0.0}, "ground_state": {"method": "r²SCAN", "program": "dft", "energy_above_hull_meV_per_atom": 97, "magnetic_order": "none"}, "notes_on_the_results": {"notes": ["Every transition is moved up by 0.98 eV, which makes the least direct gap 4.90 eV, as in HSE06. That is also its band gap, to within 0.02 eV.", "The transition across r²SCAN's least direct gap, at Γ, is weak: its Kane energy 2|p|²/m is 0.95 eV, as a mean over polarisations. That is summed over the 2 transitions within about 0.03 eV of the lowest. The first transition at that point whose mean Kane energy is 1 eV or more lies 0.28 eV higher.", "Some polarisation reaches 1 per μm at 4.90 eV, but from 5.84 to 6.33 eV none does, and only at 6.43 eV do they all. The first polarisation lies at 45° from c and the last at 14° from c, 59° apart. In between, the strongest absorption falls back to 0.00 per μm, at 5.84 eV.", "Up to 12 eV, the mean ε₂, smoothed by 0.1 eV, has peaks of 5.1 at 5.3 eV, 1.4 at 7.4 eV, 2.6 at 8.7 eV and 2.0 at 11.0 eV.", "A weaker band lies below the main absorption, and the onset at 1 per μm may be either's.", "The onsets share the error of HSE06's gap. In our tests on crystals other than halides to which it gave 4 to 6 eV, HSE06 missed 14 measured band gaps by 0.4 eV on average, nearly always too narrow, and 28 edges of absorption by as much, either way."]}, "run_times": {"this_property": ["HSE06 single point with band energies (72 atoms, 6 k-points, bands at 7 k-points): 85 s on 32 vCPUs (Intel Xeon).", "r²SCAN single point with independent-particle optics (72 atoms, 18 k-points, 463 bands, k·p interpolation between the k-points): 2.4 min on 16 vCPUs (Intel Xeon).", "r²SCAN single point with independent-particle optics (72 atoms, 18 k-points, 1 k-point for the optics, 126 empty bands): 76 s on 16 vCPUs (Intel Xeon).", "Together these used 1.7 vCPU-hours."]}}